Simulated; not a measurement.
{"formula": "Y2Mg3UN6", "space_group": "C2/m", "property": "effective masses", "method": {"name": "r²SCAN without spin–orbit coupling or phonons, as the bare bands' conductivity masses, averaged over each edge's carriers at 300 K", "program": "The DFT code and BoltzTraP2 26.3.1"}, "notes": ["A carrier's mass is the harmonic mean over directions.", "The distance to the next band is the least at one k-point, among the states within 0.1 eV of the edge.", "In reality an actinide's 5f bands are much changed by spin–orbit coupling and by correlation, which are left out, so the figures for any edge that is made of them are only a rough guide.", "Coordinates of k are in the reciprocal axes of the conventional cell.", "The remaining notes are on the crystal's structure and ground state.", "In our tests against measurement, r²SCAN bound U₂N₃ too strongly, by 0.12 to 0.15 eV per atom, though it had UN's formation energy right.", "The gap in r²SCAN is typically 20 to 30% too narrow, by our tests.", "With spin–orbit coupling a gap in r²SCAN is usually too narrow, so it needn't be nearer the real one than the gap without."], "caution": "Some of these results are doubtful; see the notes after them.", "values": {"electron_mass_mₑ": 5.9, "electron_masses_by_direction_mₑ": {"along b": 5.0, "at 6° from [10−1]": 6.1, "at 3° from [101]": 7.1}, "electron_density_of_states_mass_mₑ": 6.0, "effective_density_of_conduction_states_at_300_K_per_cm3": 3.6e+20, "conduction_bottom_at": "zone-boundary point k = (0, 1, 0.5)", "distance_to_the_next_conduction_band_eV": 0.63, "hole_mass_mₑ": 1.4, "hole_masses_by_direction_mₑ": {"at 6° from [10−1]": 0.94, "at 9° from [101]": 1.9, "along b": 1.9}, "hole_density_of_states_mass_mₑ": 2.5, "effective_density_of_valence_states_at_300_K_per_cm3": 9.9e+19, "valence_top_at": "near k = (0.17, 0, −0.31)", "distance_to_the_next_valence_band_eV": 0.04}, "structure": {"cell": {"a": 5.832, "b": 10.129, "c": 5.548, "beta": 110.43}, "sites": [["Y", "4g", 0, 0.1672, 0], ["Mg", "2c", 0, 0, 0.5], ["Mg", "4h", 0, 0.3376, 0.5], ["U", "2b", 0, 0.5, 0], ["N", "4i", 0.2679, 0, 0.235], ["N", "8j", 0.2373, 0.3438, 0.2452]], "relaxed_in": "r²SCAN", "starting_structure": "a calculated one from the Alexandria database"}, "ground_state": {"method": "r²SCAN", "program": "dft", "energy_above_hull_meV_per_atom": 77, "magnetic_order": "none"}, "notes_on_the_results": {"notes": ["The gap of these bands, 1.45 eV, is well under HSE06's with spin–orbit coupling, 2.51, so their edges may be other states than the real ones, or have other shapes."], "on_the_method": {"known_error": "We have no test on bands as narrow as its electrons', whose masses depend strongly on the functional, and whose real carriers often hop as small polarons."}}, "run_times": {"this_property": ["r²SCAN single point with band energies, 2 runs (12 atoms, 4×4×4 k-mesh): 7 s (bands at 1 k-point) and 18 s (bands at 107 k-points) on 4 vCPUs (Intel Xeon).", "r²SCAN single point with band energies, 4 runs (12 atoms, 4×4×4 k-mesh): from 12 s (bands at 296 k-points) to 21 s (bands at 320 k-points) on 16 vCPUs (Intel Xeon), summing to 65 s.", "BoltzTraP2, band interpolation and Boltzmann transport (12 atoms, 4 bands, 626 irreducible k-points): 12 s on 4 vCPUs (AMD EPYC).", "Together these used 20 vCPU-minutes."]}}